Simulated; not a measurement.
{"formula": "Cs4Na2ScGaF12", "space_group": "R-3m", "property": "Bader charges", "method": {"name": "r²SCAN, with Bader's analysis of the density", "program": "our DFT code", "known_error": "In our tests on over 100 crystals, our DFT code's and VASP's mean charges of an element differed by 0.01 e in the median, and by about 0.3 e at most, in perchlorates, where our DFT code's match a calculation with all the electrons."}, "notes": ["A Bader charge is not an oxidation state: in a salt it's usually smaller, and in an alloy it also counts how the atoms share the space.", "Our own script averages the atoms' charges, and gives any maximum of the density on a bond between two like atoms of a non-metal or metalloid to those atoms.", "The remaining notes are on the crystal's structure and ground state.", "The gap of a halide in r²SCAN is typically 25 to 35% too narrow, by our tests."], "structure": {"cell": {"a": 6.291, "c": 30.634}, "sites": [["Cs", "6c", 0, 0, 0.1288], ["Cs", "6c", 0, 0, 0.2808], ["Na", "6c", 0, 0, 0.405], ["Sc", "3a", 0, 0, 0], ["Ga", "3b", 0, 0, 0.5], ["F", "18h", 0.1404, 0.8596, 0.4629], ["F", "18h", 0.1525, 0.8475, 0.0377]], "relaxed_in": "r²SCAN", "starting_structure": "a calculated one from the Materials Project"}, "values": {"mean_charges_e": {"Cs": 0.92, "Na": 0.9, "Sc": 2.23, "Ga": 2.16, "F": -0.82}, "mean_basin_volumes_Å3": {"Cs": 33.3, "Na": 7.9, "Sc": 8.1, "Ga": 6.5, "F": 15.5}}, "ground_state": {"method": "r²SCAN", "program": "our DFT code", "energy_above_hull_meV_per_atom": 0, "magnetic_order": "none"}, "run_times": {"this_property": ["Our DFT code, r²SCAN single point with Bader charges (20 atoms, 108 k-points): 12 s on 4 vCPUs (Intel Xeon)."]}}